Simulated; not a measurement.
{"film": "amorphous In–W–Zn oxide (In:W:Zn = 3:1:2)", "defect": "an oxygen vacancy", "series": "Oxygen vacancies in amorphous In–W–Zn oxide (In:W:Zn = 3:1:2), from site to site", "method": "Plane-wave PAW DFT in our DFT code, at the one k-point (¼, ¼, ¼) and at the film's own fixed lattice. r²SCAN found the structures, with the middle of a smooth cutoff at 330 eV in the searches and then at 540 eV. HSE06, DD-PBE0 and HISS are single points at those structures, at 510 eV. DD-PBE0 has 1/ε∞ = 0.254 of exact exchange, by the film's calculated ε∞, and HISS is a double range-separated hybrid. An even number of electrons was relaxed without spin, and then tested for a lower magnetic state in r²SCAN, but in the hybrids' single points only at saddles with a narrow gap, and where W has about a fifth or more of r²SCAN's highest filled level. \"HSE06, relaxed\" is no single point, but has each structure converged again in HSE06. At each charge DFT relaxed starting structures about the site, and for a full shell that stayed there a learned potential proposed more. The lowest form at the site was taken, which needn't be the lowest in the cell. Where hops were searched, it then settled, step by step, into any lower minimum that it reaches with its electrons kept, either over less than 0.2 eV or, if that minimum is no hop away, by a way no higher than its lowest hop. Values are for the settled form unless they say otherwise. No search was made for single electrons on one or two W ions, which r²SCAN may not hold. A vacancy lies at that O site of the perfect film which is left over when all O are matched to those by the least movement, so it can move while trapped electrons stay on some of the same metals. An ionised one often settles at another site, and its main level then includes that move. Annealing, which wasn't done, would let an ionised one find lower sites and the glass close up further about it, and so raise its levels. Where no other start held two electrons, some moved metals or an O by 1 to 3 Å to make room for them, and how fast such a form arises is unknown. A formation energy has the Fermi level at the conduction edge, counts O from ½O₂ and H from ½H₂ at rest, and has Kumagai and Oba's correction for a charge's images. A level (q/q′) is the Fermi level at which those charges tie. Levels are counted from the same method's conduction edge in the perfect cell, with its atoms at rest, so a negative one is in the gap and a positive one in the band. That edge is at Γ, from a 2×2×2 mesh. Electrons that spread over more than a quarter of the atoms are the band's, and give no value. Atoms' shares and charges, lengths and harmonic wavenumbers are r²SCAN's. A free energy adds the ideal gas and three modes for each atom that comes or goes, and no other change in the film's vibrations or edges. To see whether the glass itself had relaxed, each full shell's form was undone, with any missing O put back in the best of up to 25 holes. A form one hop away wasn't, and may include such a gain. It's the end of one of the lowest few hops, and others may end lower. A metal counts as bonded to O and to H within 2.65 and 2.45 Å for In, 2.55 and 2.25 Å for W and 2.5 and 2.25 Å for Zn. A bond to O is broken or made if it passes that by 0.15 Å on both sides. Coordinates are in Å from the O, the vacant site, the H or the middle of two H.", "film's_making": "The film is modelled by 6 cubic and periodic cells of 155 atoms, with no surface and no hydrogen of their own. They're fully oxidised (In at +3, W at +6, Zn at +2), so no cation dopes them, and they have no carriers. A learned potential cooled each from a melt, at 30 K/ps from 1,900 to 700 K, at no pressure. Its cations began mixed at random, and cells so small can't show whether they would separate. r²SCAN relaxed the cells to zero pressure, though a cube keeps a shear stress, mostly of 1 to 2 GPa, and aged them: it put a vacancy (neutral, and +2) or a proton at each O, or a hydride beside each metal atom, relaxed, undid that and relaxed again, and kept forms that were over 0.04 eV lower with no O–O or metal–metal bond. A wider search can still find lower ones. A sputtered or ALD film isn't made so, and its structure may differ.", "known_errors": "A random sample of defects was repeated, across some tens of amorphous oxides of In or Sn with various other cations. At the same structures, 34 r²SCAN levels differed in VASP by 0.03 eV, and 70 formation energies by 0.05 (root mean squares; 2 and 4% of the gap). From each method's conduction edge, 136 levels lay on average 0.53 eV higher in r²SCAN than in the RPA with G₀W₀'s edge, and 0.38 higher in HSE06 (20 and 14% of G₀W₀'s gap). DD-PBE0's and HISS's differed from the RPA's by 2 and 4% of it (root mean squares), though their gaps are 19 and 23% wider. None of those was a one-electron level, or that of a hydroxyl's own search. The following tests are of the same methods in amorphous In–Ga–Zn oxides, and not in this film. At 34 sites r²SCAN's search was repeated with twice the effort and another seed. Of their 60 forms, 49 kept their energy within 0.05 eV. Seven came out lower, by up to 0.4 eV (about 30% of r²SCAN's gap), and four higher, by up to 0.75. Forms in five compositions were relaxed again in cells eight times as large, in r²SCAN at the lower cutoff and with no new search. Some bare vacancies then gave their electrons to the band, and fell by 0.4 to 1.5 eV (30% of r²SCAN's gap or more), so the small cell can hold forms that a film wouldn't. They were all three neutral ones whose filled level lay within 0.3 eV of the conduction edge, three of 13 from there to 0.7, and seven of nine at +1 within 0.6, but none of 13 deeper forms. With electrons kept at the defect, 39 levels moved by 0.05 eV (root mean square; 4% of that gap), and 81 formation energies by 0.06, but 20 others, in which more than five atoms move over 0.5 Å, by 0.18 (15%). Where the ionised vacancy barely stays at its site, how far it settles depends on the search. ", "lab_check": "Nothing that this method gives for defects in this film has been checked against measurements. Against six measured amorphous oxides with Sn or Mg, HSE06's gaps were on average 31% too narrow, and HISS's and DD-PBE0's 12 and 15% off (root mean squares). What follows is of the same method in oxides of In, Ga and Zn alone. We found no measured thermodynamic level or formation energy of this defect in an amorphous film, so those and their trends with composition are unchecked. In crystalline ZnO, each method makes the vacancy deep, with no stable +1 charge, as is observed. Its filled level's depth there was 32% (1.0 eV) less than its absorption peak's energy in HSE06, which misses our bar of 0.8 eV, and 9 to 11% less in DD-PBE0 and HISS. With no bar set, 53 neutral vacancies' filled levels in amorphous InGaZnO₄ were compared with the mean optical depths of states in two sorts of transistor, which were put down to vacancies only by comparison with DFT. On average HSE06's were 17 and 31% too shallow, DD-PBE0's 36 and 13% too deep, and HISS's within 15%. HSE06's gap of amorphous InGaZnO₄ is 21% under measured ones, and DD-PBE0's and HISS's are 8 to 9% over.", "cell": {"atoms": "In30 W10 Zn20 O95", "side_Å": 12.64, "film's_density_g/cm³": 6.67}, "site": "cell 2, site 154 (In3), an O that was chosen at random, apart from its cell's others, but its defect then led to a lower form of the cell, in which it needn't be a typical one", "that_O_in_the_perfect_film": {"its_metals_(and_how_many_O_each_has)": "In at 2.09 Å (5 O), In at 2.10 Å (5 O), In at 2.20 Å (6 O)", "Bader_charge_e": -1.27, "electron's_potential_energy_over_the_mean_at_O_eV": 0.69, "atoms_within_3.5_Å_xyz": "O 0.00 0.00 0.00; In -0.84 -0.07 1.91; In 0.11 -1.23 -1.69; In 1.26 1.68 -0.66; O 0.56 0.82 -2.45; Zn -1.27 1.59 -2.08; O 2.73 0.08 -1.02; O 0.65 1.29 2.57; O -2.71 0.54 1.15; O 2.28 -1.96 0.69; O -1.81 -0.57 -2.48; O -0.12 -1.87 2.73; O -0.38 3.17 -0.99; O 3.01 0.49 1.67"}, "cell's_gap_eV": {"r²SCAN": 1.76, "HSE06": 2.83, "DD-PBE0": 3.58, "HISS": 3.69, "HSE06, relaxed": 2.9}, "calculated_static_permittivity_in_the_correction": 18.7, "charges": [{"charge": "+2", "starting_structures": "29, of which 3 went to another place or bonding", "film's_change": {"furthest_move": "O by 1.07 Å", "move_over_0.5_Å": "3 O and 1 In", "bonds_broken": "1 In–O and 3 Zn–O", "bonds_made": "2 In–O"}, "atoms_within_3.5_Å_xyz": "O 0.82 1.10 1.52; O 0.36 0.69 -2.07; In -0.89 -0.01 2.04; O -2.11 0.56 0.55; In 1.30 1.83 -0.58; In -0.07 -1.43 -2.16; Zn -1.39 1.60 -1.90; O 2.75 0.22 -0.97; O 2.21 -1.87 0.67; O -1.96 -0.56 -2.44; O -0.11 -1.79 2.77; O -0.36 3.23 -0.87", "formation_energy_eV": {"r²SCAN": 3.47, "HSE06": 3.56, "DD-PBE0": 4.26, "HISS": 4.48, "HSE06, relaxed": 3.59}, "of_which_the_images'_correction_in_r²SCAN_eV": 0.31, "a_lower_form_one_hop_away": {"hop": "the vacancy moves", "barrier_in_r²SCAN_eV": 0.25, "formation_energy_eV": {"r²SCAN": 3.38, "HSE06": 3.51, "DD-PBE0": 4.21, "HISS": 4.51, "HSE06, relaxed": 3.53}}}, {"charge": "+1", "starting_structures": "7, of which 1 gave electrons to the conduction band", "trapped_electrons": {"of_the_highest_filled_level": "In with 4 O has 34% (and gains 0.45 e), In with 4 O has 4% (and gains 0.11 e)", "closest_of_those_metals": "In–In at 3.94 Å, against 3.90 in the perfect film"}, "film's_change": {"furthest_move": "O by 1.00 Å", "move_over_0.5_Å": "3 O", "bonds_broken": "1 In–O and 1 Zn–O", "bonds_made": "1 In–O"}, "trapped_electrons'_Kohn–Sham_level_eV": {"r²SCAN": -0.51, "HSE06": -0.93, "DD-PBE0": -1.62, "HISS": -1.34, "HSE06, relaxed": -0.98}, "formation_energy_eV": {"r²SCAN": 3.48, "HSE06": 3.46, "DD-PBE0": 3.82, "HISS": 4.12, "HSE06, relaxed": 3.48}, "of_which_the_images'_correction_in_r²SCAN_eV": 0.08}, {"charge": "0", "starting_structures": "35, of which 3 gave electrons to the conduction band", "trapped_electrons": {"of_the_highest_filled_level": "In with 3 O has 21% (and gains 0.71 e), In with 4 O has 16% (and gains 0.48 e)", "closest_of_those_metals": "In–In at 2.86 Å, against 3.90 in the perfect film"}, "film's_change": {"furthest_move": "O by 1.11 Å", "move_over_0.5_Å": "3 O, 1 In and 1 Zn", "bonds_broken": "3 In–O and 1 Zn–O", "bonds_made": "1 In–O and 1 Zn–O"}, "atoms_within_3.5_Å_xyz": "In -0.50 -0.56 1.11; O 0.78 1.20 1.47; In 0.03 -1.37 -1.58; O 0.42 0.82 -2.14; In 1.34 1.89 -0.62; O -2.39 0.46 0.94; O 2.71 0.15 -0.91; Zn -1.35 1.61 -1.99; O -1.85 -0.61 -2.50; O 2.32 -2.04 0.70; O 0.02 -1.79 2.71; O -0.40 3.22 -0.92", "trapped_electrons'_Kohn–Sham_level_eV": {"r²SCAN": -1.35, "HSE06": -1.99, "DD-PBE0": -2.71, "HISS": -2.53, "HSE06, relaxed": -2.06}, "formation_energy_eV": {"r²SCAN": 3.28, "HSE06": 3.06, "DD-PBE0": 3.08, "HISS": 3.45, "HSE06, relaxed": 3.06}, "a_lower_form_one_hop_away": {"hop": "the vacancy moves", "barrier_in_r²SCAN_eV": 0.78, "formation_energy_eV": {"r²SCAN": 3.19, "HSE06": 2.93, "DD-PBE0": 2.96, "HISS": 3.33, "HSE06, relaxed": 2.93}}}], "level_(+2/0)_from_the_conduction_edge_eV": {"r²SCAN": -0.09, "HSE06": -0.25, "DD-PBE0": -0.59, "HISS": -0.51, "HSE06, relaxed": -0.27}, "that_level_with_the_lower_forms_one_hop_away_eV": {"r²SCAN": -0.1, "HSE06": -0.29, "DD-PBE0": -0.63, "HISS": -0.59, "HSE06, relaxed": -0.3}, "stable_charge_at_the_conduction_edge,_before_any_hop": {"r²SCAN": "0", "HSE06": "0", "DD-PBE0": "0", "HISS": "0", "HSE06, relaxed": "0"}, "those_methods_agree_on_it": true, "levels_with_every_charge_at_the_chosen_site_eV": {"(+2/+1)": {"r²SCAN": 0.02, "HSE06": -0.11, "DD-PBE0": -0.44, "HISS": -0.36, "HSE06, relaxed": -0.11}, "(+1/0)": {"r²SCAN": -0.2, "HSE06": -0.4, "DD-PBE0": -0.75, "HISS": -0.67, "HSE06, relaxed": -0.42}}, "correlation_energy_U_there,_the_second_electron's_level_less_the_first's_eV": {"r²SCAN": -0.22, "HSE06": -0.29, "DD-PBE0": -0.31, "HISS": -0.31, "HSE06, relaxed": -0.31}, "notes": ["Adding this defect and undoing it lowered the cell by 0.06 eV in r²SCAN, so the search began again from the lower cell, in which the chosen O may have moved, and all values are counted from that.", "At charge +1, in r²SCAN, the highest filled level lies over the conduction edge or within 0.6 eV of it, so in a larger cell the band may take its electrons."], "note_on_the_runs": "A run of rough relaxations has up to four, with the time of all and the steps of the longest.", "run_times": ["rough r²SCAN relaxations of a search, in our DFT code, 77 runs (154 to 155 atoms): 56 to 4,167 s each on 4 vCPUs (AMD EPYC, AMD EPYC 9755, Intel Xeon).", "relaxations with a learned potential, and not DFT, 4 runs (154 atoms): 6 to 7 s each on one shared H100.", "r²SCAN relaxation and single point, in our DFT code, 7 runs (154 to 155 atoms): 194 to 491 s each on 8 vCPUs (AMD EPYC, AMD EPYC 9755, Intel Xeon).", "single points in HSE06, DD-PBE0, HISS, with the search for lower states, in our DFT code, 4 runs (154 to 155 atoms): 45 to 146 s each on one H100.", "HSE06 relaxation and single point, in our DFT code, 4 runs (154 to 155 atoms): 24 to 60 s each on one H100.", "the molecule O₂ in each method, in our DFT code (2 atoms): 59 s on one H200.", "r²SCAN force constants by finite differences, in our DFT code (155 atoms): 211 s on 8 vCPUs (AMD EPYC).", "single points in r²SCAN, HSE06, DD-PBE0, HISS, with the search for lower states, in our DFT code (155 atoms): 113 s on one H100.", "single points in HSE06, with the search for lower states, in our DFT code (155 atoms): 40 s on one H100."]}